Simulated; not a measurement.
{"formula": "YAg6O8Cl", "space_group": "Fm-3m", "property": "band gap", "method": {"name": "HSE06, without phonons or spin–orbit coupling", "program": "dft", "known_error": "In our tests HSE06 closed several narrow gaps, of up to 0.3 eV, and an optical one of 0.75 eV. A zero can also be false where the real crystal has a lower symmetry."}, "notes": ["The calculation keeps the crystal's symmetry, so it could miss a gap that needs orbitals or charges to order, or atoms to pair."], "caution": "The crystal's structure or ground state is in some doubt; see the notes after the results.", "structure": {"cell": {"a": 9.896}, "sites": [["Ag", "24d", 0, 0.25, 0.25], ["Y", "4a", 0, 0, 0], ["Cl", "4b", 0.5, 0.5, 0.5], ["O", "32f", 0.139, 0.139, 0.139]], "relaxed_in": "r²SCAN", "starting_structure": "a guess, made by putting other elements into another crystal's structure, and relaxing or resizing it with learned potentials"}, "values": {"band_gap_eV": 0.0}, "ground_state": {"method": "r²SCAN", "program": "dft", "energy_above_hull_meV_per_atom": 0, "band_gap_eV": 0.0, "magnetic_order": "none"}, "notes_on_the_results": {"notes": ["The remaining notes are on the crystal's structure and ground state.", "By the formula's charges, there are holes on its Ag or its anions, which r²SCAN may spread too far. So the real crystal may have moments or a gap, as most other salts with such holes do in our calculations."]}, "run_times": {"this_property": ["HSE06 single point with band energies (16 atoms, 4×4×4 k-mesh, bands at 4 k-points): 52 s on 16 vCPUs (Intel Xeon).", "HSE06 single point (16 atoms, 4×4×4 k-mesh): 30 s on 16 vCPUs (Intel Xeon).", "Together these used 22 vCPU-minutes."]}}